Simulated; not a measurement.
{"formula": "Sc3Mg3PdAu2", "space_group": "P-62m", "property": "Mössbauer parameters", "of": {"nucleus": "197Au"}, "method": {"name": "r²SCAN", "program": "dft", "known_error": "Those of linear gold(I) were 11 to 38% too small, and those of square-planar gold(III) up to 1.9 mm/s off, most of all where the measured one is near zero."}, "notes": ["Spin–orbit coupling is left out, which can move the gradients at and beside Au. In our tests it moved some heavy elements' by next to nothing, and Bi's in Bi₂Se₃ by over half.", "The line was fitted to shifts from −1.47 to +2.45 mm/s, so one outside that range may be further off."], "structure": {"cell": {"a": 7.299, "c": 3.856}, "sites": [["Sc", "3f", 0.4088, 0, 0], ["Mg", "3g", 0.7502, 0, 0.5], ["Pd", "1a", 0, 0, 0], ["Au", "2d", "1/3", "2/3", 0.5]], "relaxed_in": "r²SCAN", "starting_structure": "a calculated one from the Open Quantum Materials Database"}, "values": {"sites": {"Au": {"isomer_shift_mm_per_s": null, "quadrupole_splitting_mm_per_s": 1.46, "Vzz_1e21_V_per_m2": 13.8, "asymmetry": 0, "Vzz_axis": "along c"}}}, "ground_state": {"method": "r²SCAN", "program": "dft", "energy_above_hull_meV_per_atom": 17, "magnetic_order": "none"}, "notes_on_the_results": {"notes": ["The parameters are for atoms at rest. Velocities are for the γ ray of 77.3 keV. The splitting has the sign of eQVzz, for the ground level's tabulated quadrupole moment Q of +547 mb (Stone, IAEA, INDC(NDS)-0833, 2021).", "At Au the isomer shift comes out as +6.60 mm/s.", "By Löwdin's projections in the DFT code, Au's d orbitals hold 9.65 electrons, and dxy + dx²−y² − (dxz + dyz)/2 − dz² is +0.01, with z along the axis of Vzz. These counts move charge from anions to cations, so they compare only between sites with like neighbours, and to about 0.03 electron. A positive imbalance makes Vzz more positive, but uneven p orbitals, which aren't counted, often outweigh it.", "The isomer shift is against a source in Pt, from the density at the nucleus by a straight line that is fitted to the measured shifts of 12 sites. It misses those by nearly a fifth of their range, so the shift isn't given as a value."]}, "run_times": {"this_property": ["r²SCAN single point with electric field gradients (9 atoms, 2,541 k-points): 2.7 min on 4 vCPUs (Intel Xeon).", "r²SCAN single point with electric field gradients on a coarser k-mesh as a check (9 atoms, 1,377 k-points): 61 s on 4 vCPUs (Intel Xeon).", "r²SCAN single point (9 atoms, 637 k-points): 31 s on 4 vCPUs (AMD EPYC).", "Together these used 17 vCPU-minutes."]}}